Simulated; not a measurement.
{"formula": "BiBr", "space_group": "C2/m", "property": "orbital make-up of the electronic states", "method": {"name": "r²SCAN+rVV10, with Löwdin's projections of the states", "program": "our DFT code", "known_error": "In our tests on 61 crystals, our DFT code and VASP agreed within 0.05 eV on a centre and 1 point on a share nine times in ten, but another choice of orbitals often changes a share by 10 to 60% of itself, and typically moves a centre by 0.1 eV, or by 0.3 for an early metal's d and 0.7 for a metal's p."}, "notes": ["Our DFT code projects the states on free atoms' orbitals, made orthogonal by Löwdin's method, and our own script averages over energy, so counts and shares are approximate.", "A shell's centre is the mean energy of the middle 80% of its filled states, over all its element's atoms, and its marks are the means around their 10% and 90% points. Its count includes its share of the bonds, so a formally empty shell has one too.", "Energies are from the valence-band top, and states are counted down to −17 eV. A shell may have gaps between its marks, so its centre is a mean and needn't be a level. Weight in a distant band can pull a mark far out, and the centre too.", "The shares of the highest filled and the lowest empty state are means over any states that are degenerate with them. Those within 0.3 eV can differ, since a flatter band nearby can outweigh that state.", "The rest of the states lies in shells that aren't named, such as most elements' outer s, or in no orbital, as between the atoms.", "These states are calculated without spin–orbit coupling, which would split Bi 6p and Br 4p, and could mix or swap the make-up of the band edges.", "The remaining notes are on the crystal's structure and ground state.", "Without spin–orbit coupling, the gap in r²SCAN+rVV10 of a compound of Pb, Bi or Po can be far wider than the real one, as it is in PbTe and Bi₂Te₃.", "With spin–orbit coupling a gap in r²SCAN+rVV10 is usually too narrow, so it needn't be nearer the real one than the gap without."], "values": {"filled_shells": {"Bi 6s": {"electrons_per_atom": 1.9, "centre_eV": -10.42, "lower_mark_eV": -12.1, "upper_mark_eV": -5.6}, "Bi 6p": {"electrons_per_atom": 2.7, "centre_eV": null, "lower_mark_eV": null, "upper_mark_eV": -0.6}, "Br 4p": {"electrons_per_atom": 5.4, "centre_eV": -3.22, "lower_mark_eV": -4.8, "upper_mark_eV": -1.9}}, "shares_within_0.3_eV_of_the_valence_band_top_percent": {"Bi 6p": 79, "Br 4p": 10, "Bi 6s": 9, "the rest": 2}, "shares_within_0.3_eV_of_the_conduction_band_bottom_percent": {"Bi 6p": 76, "Br 4p": 11, "Bi 6s": 4, "the rest": 9}, "shares_of_the_highest_filled_state_percent": {"Bi 6p": 79, "Bi 6s": 10, "Br 4p": 9, "the rest": 2}, "shares_of_the_lowest_empty_state_percent": {"Bi 6p": 77, "Br 4p": 9, "Bi 6s": 4, "the rest": 10}}, "structure": {"cell": {"a": 13.512, "b": 4.234, "c": 20.27, "beta": 107.04}, "sites": [["Bi", "4i", 0.0757, 0, 0.3469], ["Bi", "4i", 0.17, 0, 0.9972], ["Bi", "4i", 0.1725, 0, 0.5031], ["Bi", "4i", 0.2074, 0, 0.1528], ["Br", "4i", 0.1364, 0, 0.8145], ["Br", "4i", 0.2972, 0, 0.6858], ["Br", "4i", 0.4443, 0, 0.3736], ["Br", "4i", 0.4486, 0, 0.8817]], "relaxed_in": "r²SCAN+rVV10", "starting_structure": "a measured one from the Crystallography Open Database"}, "ground_state": {"method": "r²SCAN+rVV10", "program": "our DFT code", "energy_above_hull_meV_per_atom": 13, "magnetic_order": "none"}, "notes_on_the_results": {"notes": ["Part of Bi 6p lies far down, among the s bands, which pull its lower mark down to −8.0 eV, and can pull its centre too, which comes out at −2.45 eV, so neither is given as a value."]}, "run_times": {"this_property": ["Our DFT code, r²SCAN+rVV10 single point with density of states (16 atoms, 6×6×6 k-mesh, 14×14×14 k-mesh for the density of states): 4.3 min on 16 vCPUs (AMD EPYC)."]}}